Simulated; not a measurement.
{"formula": "TeO2", "space_group": "P4_12_12", "property": "point defect", "of": {"defect": "Ho on Te's site"}, "method": {"name": "r²SCAN supercell at one k-point, searched from several starting structures in PBEsol, relaxed in VASP, given its energies by single points in our DFT code, corrected for its size, and set against HSE06's band edges, with VASP's changes of energy in a larger supercell of 96 atoms, with the 4f electrons of Ho held in the core, as many as Ho³⁺ has", "program": "VASP 6.6.1 for the supercells' structures, with our DFT code for their energies, our DFT code for the band edges and the permittivity, and pydefect 0.10.1 for the correction", "known_error": "This sort of defect wasn't checked systematically, but donors' levels deeper than 0.1 eV were 0.4 eV from measured ones on average, and anion vacancies' 0.6 eV; any level at which the 4f shell of Ho gains or loses an electron is missing, and so is any charge that needs one; formation energies were 0.5 eV off for Schottky and Frenkel pairs, nearly all in halides, and a like calculation of neutral oxygen vacancies was 0.8 eV off; those tests had no larger supercell. All those tests but the oxygen vacancies' had VASP's energies for the supercells, and not our DFT code's. The cells weren't relaxed again in our DFT code, which would usually change the energies only slightly."}, "notes": ["Charges from +3 to −1 were calculated, in a supercell of 48 atoms whose images lie 9.7 Å apart. There, at one mean-value k-point, away from Γ, VASP relaxed 24 defect structures with PBEsol, and then, with r²SCAN, the best at each charge that the defect held. A relaxation stops, often at its first step in the second functional, once it is predicted to gain under 4 meV more in the first or 8 meV in the second, and that gain is counted. One that runs out of steps may have up to 50 meV left. The size correction (after Kumagai and Oba) uses a static permittivity of 20 to 24 by axis.", "The remaining notes are on the crystal's structure and ground state.", "The gap in r²SCAN is typically 20 to 30% too narrow, by our tests."], "caution": "Some of these results are doubtful; see the notes after them.", "structure": {"cell": {"a": 4.845, "c": 7.704}, "sites": [["Te", "4a", 0.0299, 0.0299, 0], ["O", "8b", 0.1389, 0.262, 0.184]], "relaxed_in": "r²SCAN", "starting_structure": "a calculated one from the Materials Project"}, "values": {"host_band_gap_eV": 4.16, "stable_charges": null, "transition_levels": [{"charges": "+2/+1", "above_valence_band_eV": null, "below_conduction_band_eV": null}, {"charges": "+1/-1", "above_valence_band_eV": null, "below_conduction_band_eV": null}], "formation_energy_with_fermi_level_at_valence_band_top_eV": {"+2": 0.2, "+1": null, "-1": 3.02}, "formation_energy_with_fermi_level_in_mid_gap_eV": 0.94, "growth_for_these_energies": {"favours_the_defect": "most", "chemical_potentials_from_elements_at_0_K_eV": {"Ho": -9.16, "Te": -0.97}, "in_equilibrium_with": ["O₂ gas at 1000 K and 1 bar", "solid Ho₂Te₅O₁₃ from the Materials Project"]}, "unpaired_electrons_outside_4f_shells": {"+2": 1, "+1": 0, "-1": 0}}, "ground_state": {"method": "r²SCAN", "program": "our DFT code", "energy_above_hull_meV_per_atom": 0, "magnetic_order": "none"}, "notes_on_the_results": {"notes": ["Aligned by the mean electrostatic potential, HSE06's valence-band top lies 0.50 eV below r²SCAN's, and its conduction-band bottom 0.25 eV above r²SCAN's, whose gap is 3.40 eV with the supercell's settings. These values leave out spin–orbit coupling, which narrows the ground state's gap by 0.09 eV. Unless it is said below, a deep level stays put while those edges move, so its depth changes by that edge's shift.", "The formation energies and levels are from single points in our DFT code with r²SCAN, at the same k-point, on the structures that VASP relaxed: the perfect cell's and the defect's at charges of +3, +2, +1, 0 and −1, and also as the trapped hole distorts it. The elements' energies are our DFT code's too, as the chemical potentials are. The structures, the spins, the orbitals that decide which states count, the changes in the larger supercell and the relaxation that follows a capture are VASP's. So are r²SCAN's own gap and band edges above. Our DFT code holds the 4f electrons of Ho in the core too, with an f projector that was set by agreement with VASP.", "With r²SCAN, VASP also relaxed the states that are stable or nearly so in a larger supercell, of 96 atoms whose images lie 12.4 Å apart, and corrected them likewise. That changed their energies by +0.08 eV at +2, +0.05 eV at +1, −0.03 eV at 0, −0.02 eV at 0 with the hole trapped, −0.02 eV at 0 with the hole trapped in another way and −0.08 eV at −1. The results include those changes, while the structures, the relaxation that follows a capture and any other state's energy are the first cell's. Counting from the valence-band top, the first cell alone gave (+2/−1) at 0.99 eV. Not all of that is settled.", "At a charge of −1, it has 6 O at 2.15 to 2.59 Å, where Te had 4 O at 1.88 to 2.13 Å, and lies 0.3 Å off the site. At a charge of +2, with one unpaired electron and 95% of the atoms' spin on two O, it has 8 O at 2.22 to 2.60 Å, where Te had 4 O at 1.88 to 2.13 Å, and lies 0.9 Å off the site, and 2 O atoms have moved 0.8 Å off their sites.", "At a charge of +1 it or the atoms near it can rearrange, but the best such structure that was found misses being stable by 0.61 eV where it comes nearest: it has 6 O at 2.16 to 2.60 Å, where Te had 4 O at 1.88 to 2.13 Å, and lies 0.7 Å off the site, and one O atom has moved 1.1 Å off its site.", "The following capture's numbers are only for information, and aren't settled, since one of its two states is never stable. At a charge of 0 the defect can capture an electron from the conduction-band bottom, which frees 3.39 eV. The atoms then move, by 3.0 amu^½ Å in mass-weighted distance, and give 0.88 eV to phonons, so the emission peaks at 2.51 eV. Of that relaxation, 0.37 eV is the correction for the cell's size, mostly for the ions' polarisation beyond it. The motion and its forces are only those within the cell. By the forces that set off that motion, the phonons' mean energy is 60 meV, and so the Huang–Rhys factor is 15. That makes the band 0.54 eV wide at half its height in the cold, and 0.60 eV at 300 K. The two states' parabolas cross 1.8 eV up, which is the classical barrier to capture without light. Any error in HSE06's gap passes into these energies. This capture is at the level (0/−1), 0.77 eV above the valence-band top and 3.39 eV below the conduction-band bottom. That isn't among the levels above, since the state at a charge of 0 misses being stable by 0.17 eV where it comes nearest. In that state the hole traps itself. 28% of its orbital is on one O, with 22% on one Te and 17% on another O nearby. The first O's bond to Te, of 1.88 Å, hardly changes, and its bond to Ho, of 2.15 Å, lengthens by 0.11 Å. The angle between those two bonds opens from 143° to 153°. Another bond of 2.39 Å, between one O and one Te, shortens by 0.23 Å.", "At a charge of +3 at least one starting structure didn't settle, or rearranged the whole cell, and is left out. The 4f electrons of Ho are held in the core, so any band edge, level or trapping that they would bring is left out.", "These further numbers aren't settled. A state at a charge of +3 isn't counted, since this method can't put a further, loosely held hole on the same footing as the trapped first one. If it is counted, then by r²SCAN's own states, at +3, +2, +1, 0 and −1, without the trapped one, (+3/+2) lies 0.48 eV above the valence-band top.", "The closed shell at a charge of +1 came out unstable beside a stable open one, from whose structure it wasn't started. So a lower form or spin of it may have been missed, and its energy and levels aren't settled.", "These numbers aren't settled, and are only for information. The charges that came out stable are +2 and −1. With the Fermi level at the valence-band top, the formation energy came out at 1.75 eV at a charge of +1. Counted from the valence-band top, the runs put the level (+2/−1) at 0.94 eV.", "With the Fermi level at the valence-band top, the formation energy is 2.25 eV at a charge of 0. By these runs that charge is never stable.", "O₂ is taken as no richer than at 1000 K and 1 bar, and all else is at 0 K. With the Fermi level less than 1.14 eV below the conduction-band bottom its energy is below zero, so it would form until it had pushed the Fermi level back.", "Only the nearest neighbours are listed, so longer bonds may be left out. HSE06 often makes so wide a gap too narrow, by a few tenths of an eV or, in the widest, by over 2 eV, so levels may lie further from one edge or both than is given, and one just inside the true gap may be missed. The edges' error also passes into the formation energies of charged states, and of those with a shallow or localised carrier.", "Another form of this crystal is 1 meV per atom lower, so this one may be unstable to a distortion that this supercell can't hold.", "The remaining notes are on the crystal's structure and ground state.", "The crystal's relaxation began in space group P2_12_12_1 with 12 atoms in the primitive cell, and ended within 0.03 Å of the higher symmetry of space group P4_12_12."]}, "run_times": {"this_property": ["Our DFT code, r²SCAN single point, 3 runs: from 11 s (48 atoms, 1 k-point) to 18 s (12 atoms, 216 k-points) on 4 vCPUs, summing to 43 s.", "Our DFT code, r²SCAN single point, 6 runs (48 atoms, 1 k-point): from 7 s (charged cell) to 11 s (spin-polarised, charged cell) on 16 vCPUs (Intel Xeon), summing to 51 s.", "Our DFT code, HSE06 single point with band energies (12 atoms, 32 k-points, bands at 3 k-points): 34 s on 16 vCPUs (AMD EPYC).", "Our DFT code, r²SCAN single point with band energies, 2 runs (12 atoms, 96 k-points): 7 s (bands at 4 k-points) and 15 s (bands at 14 k-points) on 4 vCPUs.", "Our DFT code, r²SCAN DFPT Γ-point phonons, permittivity and Born charges with their ground state (12 atoms, 75 k-points, further k-points of its own for the field's response): 28 s on 16 vCPUs (AMD EPYC).", "pydefect, finite-size charge corrections, 37 runs: 2 to 4 s each on 4 vCPUs, summing to 92 s.", "Its runs, timed or not, include those on the perfect crystal, and any on an element, but not those behind its hull of competing phases."]}}